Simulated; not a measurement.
{"material": "amorphous Al₀.₇P₀.₃O₁.₃₁N₀.₃₃ on GaN", "family": "amorphous insulators on GaN and silicon carbide", "design": {"channel": "GaN", "host": "Al", "guest": "P", "share": 0.3, "nitrogen": 0.2}, "what": "one periodic stack of amorphous Al₀.₇P₀.₃O₁.₃₁N₀.₃₃ and GaN(0001), with two interfaces", "formula": "Al35Ga120H18N138O72P15", "method": "Quenched from the melt with the learned potential PET-MAD, and partly relaxed in r²SCAN with the channel's inner planes held. The barriers use this stack's line-up, HSE06 edges for the channel, and dielectric-dependent PBE0 edges for the vibrating glass. The channel is two mirrored halves, whose backs are capped with hydrogen and face each other across a gap.", "check_against_measurements": {"summary": "Barriers for holes were compared with 18 photoemission values from three groups, mostly of simple oxides on GaN. A change of insulator within one group's values was 0.63 eV off, against 1.03 eV for predicting no change, but among the metal oxides alone it was hardly better than predicting no change. Barriers for electrons failed the same check (1.6 eV off, no better than no change), and oxynitrides, the interface's own dipole and the other properties are unchecked.", "properties": {"barrier for holes": {"bar": "missed, with an error in a change of 0.63 eV, where 0.5 was allowed and predicting no change gives 1.03", "least_change_taken_as_resolved": "0.65 eV"}}, "failed": {"barrier for electrons": "an error in a change of 1.63 eV, against a bar of 0.50 and 1.60 for predicting no change"}}, "known_limit": "Against 12 measured cases on GaN and SiC, ten of this method's conduction edges were within about 0.8 eV, as often high as low. MgO's was about 3 eV too low, and that of an oxide of Al and Ti 1.5 eV too high. So a change in the barrier for electrons between insulators was no better than predicting none.", "caveats": ["By our own rule, a cell is partly crystallised if its cations' strongest Bragg peak is over half a perfect crystal's. Glassy ones have 0.15 to 0.4 of it, and some lie between.", "The hybrid's gaps of these glasses can miss those of real films by about 2 eV either way. Silica's is 9.9 eV against a measured 8.9 (Afanas'ev and Stesmans, 2000), and MgO's barriers on GaN are 2.3 eV for holes and 0.1 for electrons, against a measured 1.2 and 2.8 (Supardan and colleagues, 2019)."], "against_photoemission": "This very pair wasn't compared. In the check's Al₂O₃ on GaN, the insulator's conduction edge over the channel's valence edge is 0.13 eV above the median of 3 series of measurements (whose values span 0.8 eV), and the barrier for holes is within 0.1 eV of the median of 2 series of measurements (whose values span 0.8 eV). Nitrogen moves the valence edge, and this design may miss by another amount.", "quench_ps": 14.1, "partly_crystallised": false, "strongest_bragg_peak_of_the_cations": 0.21, "barriers_ev": {"electrons": 3.73, "holes": -0.073}, "r2scan_gap_at_one_k_point_ev": 0.757, "largest_force_left_ev_angstrom": 0.097, "structure_from_learned_potential": {"lattice_angstrom": [[9.567, 5.524, 0.0], [-9.567, 5.524, 0.0], [0.0, 0.0, 46.45]], "sites_fractional": [["Ga", 0.0043, 0.5042, 0.6048], ["Ga", 0.1766, 0.8444, 0.6054], ["Ga", 0.998, 0.0111, 0.6037], ["Ga", 0.1758, 0.3399, 0.5972], ["Ga", 0.3319, 0.6721, 0.6003], ["Ga", 0.3396, 0.1767, 0.607], ["Ga", 0.5223, 0.5149, 0.6053], ["Ga", 0.6598, 0.8372, 0.6041], ["Ga", 0.4953, 0.0068, 0.6028], ["Ga", 0.6725, 0.3355, 0.602], ["Ga", 0.8508, 0.6761, 0.6042], ["Ga", 0.842, 0.1762, 0.6045], ["N", 0.1667, 0.6734, 0.5889], ["N", 0.3322, 0.0114, 0.5893], ["N", 0.1725, 0.1716, 0.5906], ["N", 0.347, 0.5069, 0.5912], ["N", 0.4988, 0.8413, 0.5894], ["N", 0.506, 0.3408, 0.591], ["N", 0.6812, 0.6811, 0.5907], ["N", 0.8264, 0.0029, 0.5902], ["N", 0.6684, 0.1668, 0.5901], ["N", 0.8379, 0.5029, 0.59], ["N", 0.0106, 0.8492, 0.5907], ["N", 0.0107, 0.3414, 0.5893], ["Ga", 0.1657, 0.6678, 0.5476], ["Ga", 0.3321, 0.0009, 0.5479], ["Ga", 0.1679, 0.1652, 0.5477], ["Ga", 0.3369, 0.5019, 0.5474], ["Ga", 0.5008, 0.8355, 0.5475], ["Ga", 0.5, 0.3336, 0.5486], ["Ga", 0.6692, 0.6689, 0.5484], ["Ga", 0.8318, 1.0, 0.5481], ["Ga", 0.6666, 0.166, 0.548], ["Ga", 0.8341, 0.5006, 0.548], ["Ga", 0.0021, 0.8355, 0.5485], ["Ga", 0.9998, 0.3345, 0.5472], ["N", 0.0, 0.5, 0.5344], ["N", 0.1667, 0.8333, 0.5344], ["N", 0.0, 0.0, 0.5344], ["N", 0.1667, 0.3333, 0.5344], ["N", 0.3333, 0.6667, 0.5344], ["N", 0.3333, 0.1667, 0.5344], ["N", 0.5, 0.5, 0.5344], ["N", 0.6667, 0.8333, 0.5344], ["N", 0.5, 0.0, 0.5344], ["N", 0.6667, 0.3333, 0.5344], ["N", 0.8333, 0.6667, 0.5344], ["N", 0.8333, 0.1667, 0.5344], ["Ga", 0.0, 0.5, 0.4922], ["Ga", 0.1667, 0.8333, 0.4922], ["Ga", 0.0, 0.0, 0.4922], ["Ga", 0.1667, 0.3333, 0.4922], ["Ga", 0.3333, 0.6667, 0.4922], ["Ga", 0.3333, 0.1667, 0.4922], ["Ga", 0.5, 0.5, 0.4922], ["Ga", 0.6667, 0.8333, 0.4922], ["Ga", 0.5, 0.0, 0.4922], ["Ga", 0.6667, 0.3333, 0.4922], ["Ga", 0.8333, 0.6667, 0.4922], ["Ga", 0.8333, 0.1667, 0.4922], ["N", 0.1667, 0.6667, 0.4784], ["N", 0.3333, 1.0, 0.4784], ["N", 0.1667, 0.1667, 0.4784], ["N", 0.3333, 0.5, 0.4784], ["N", 0.5, 0.8333, 0.4784], ["N", 0.5, 0.3333, 0.4784], ["N", 0.6667, 0.6667, 0.4784], ["N", 0.8333, 1.0, 0.4784], ["N", 0.6667, 0.1667, 0.4784], ["N", 0.8333, 0.5, 0.4784], ["N", 0.0, 0.8333, 0.4784], ["N", 1.0, 0.3333, 0.4784], ["Ga", 0.1667, 0.6667, 0.4363], ["Ga", 0.3333, 1.0, 0.4363], ["Ga", 0.1667, 0.1667, 0.4363], ["Ga", 0.3333, 0.5, 0.4363], ["Ga", 0.5, 0.8333, 0.4363], ["Ga", 0.5, 0.3333, 0.4363], ["Ga", 0.6667, 0.6667, 0.4363], ["Ga", 0.8333, 1.0, 0.4363], ["Ga", 0.6667, 0.1667, 0.4363], ["Ga", 0.8333, 0.5, 0.4363], ["Ga", 0.0, 0.8333, 0.4363], ["Ga", 1.0, 0.3333, 0.4363], ["N", 0.0, 0.5, 0.4225], ["N", 0.1667, 0.8333, 0.4225], ["N", 0.0, 0.0, 0.4225], ["N", 0.1667, 0.3333, 0.4225], ["N", 0.3333, 0.6667, 0.4225], ["N", 0.3333, 0.1667, 0.4225], ["N", 0.5, 0.5, 0.4225], ["N", 0.6667, 0.8333, 0.4225], ["N", 0.5, 0.0, 0.4225], ["N", 0.6667, 0.3333, 0.4225], ["N", 0.8333, 0.6667, 0.4225], ["N", 0.8333, 0.1667, 0.4225], ["Ga", 0.0, 0.5, 0.3804], ["Ga", 0.1667, 0.8333, 0.3804], ["Ga", 0.0, 0.0, 0.3804], ["Ga", 0.1667, 0.3333, 0.3804], ["Ga", 0.3333, 0.6667, 0.3804], ["Ga", 0.3333, 0.1667, 0.3804], ["Ga", 0.5, 0.5, 0.3804], ["Ga", 0.6667, 0.8333, 0.3804], ["Ga", 0.5, 0.0, 0.3804], ["Ga", 0.6667, 0.3333, 0.3804], ["Ga", 0.8333, 0.6667, 0.3804], ["Ga", 0.8333, 0.1667, 0.3804], ["N", 0.1667, 0.6667, 0.3666], ["N", 0.3333, 1.0, 0.3666], ["N", 0.1667, 0.1667, 0.3666], ["N", 0.3333, 0.5, 0.3666], ["N", 0.5, 0.8333, 0.3666], ["N", 0.5, 0.3333, 0.3666], ["N", 0.6667, 0.6667, 0.3666], ["N", 0.8333, 1.0, 0.3666], ["N", 0.6667, 0.1667, 0.3666], ["N", 0.8333, 0.5, 0.3666], ["N", 0.0, 0.8333, 0.3666], ["N", 1.0, 0.3333, 0.3666], ["H", 0.3333, 1.0, 0.3446], ["H", 0.1667, 0.1667, 0.3446], ["H", 0.3333, 0.5, 0.3446], ["H", 0.5, 0.8333, 0.3446], ["H", 0.6667, 0.6667, 0.3446], ["H", 0.6667, 0.1667, 0.3446], ["H", 0.8333, 0.5, 0.3446], ["H", 0.0, 0.8333, 0.3446], ["H", 1.0, 0.3333, 0.3446], ["Ga", 0.9996, 0.4959, 0.9998], ["Ga", 0.1649, 0.8278, 0.9965], ["Ga", 0.0042, 0.0021, 0.0011], ["Ga", 0.1682, 0.3294, 0.0004], ["Ga", 0.3275, 0.6607, 0.0012], ["Ga", 0.3309, 0.1606, 0.003], ["Ga", 0.4973, 0.4961, 0.003], ["Ga", 0.6652, 0.8294, 0.0051], ["Ga", 0.495, 0.9942, 0.998], ["Ga", 0.6642, 0.3296, 0.9998], ["Ga", 0.8325, 0.6587, 0.9999], ["Ga", 0.8306, 0.1675, 0.0008], ["N", 0.1629, 0.6637, 0.014], ["N", 0.3288, 0.9913, 0.0137], ["N", 0.1663, 0.1644, 0.0164], ["N", 0.3326, 0.4976, 0.0153], ["N", 0.4977, 0.8265, 0.0141], ["N", 0.4998, 0.3299, 0.0142], ["N", 0.669, 0.6645, 0.014], ["N", 0.8323, 0.9987, 0.0127], ["N", 0.6611, 0.1625, 0.014], ["N", 0.8323, 0.4944, 0.0143], ["N", 0.9979, 0.83, 0.0121], ["N", 0.0006, 0.3297, 0.0136], ["Ga", 0.1658, 0.6667, 0.0557], ["Ga", 0.3325, 0.9976, 0.0555], ["Ga", 0.167, 0.1671, 0.0571], ["Ga", 0.3326, 0.4996, 0.0566], ["Ga", 0.4985, 0.8328, 0.0564], ["Ga", 0.5004, 0.3323, 0.0564], ["Ga", 0.6677, 0.6659, 0.0568], ["Ga", 0.8345, 0.0012, 0.0563], ["Ga", 0.6652, 0.1661, 0.0557], ["Ga", 0.8335, 0.4988, 0.056], ["Ga", 0.0009, 0.8329, 0.0551], ["Ga", 0.0008, 0.3335, 0.0558], ["N", 0.0, 0.5, 0.0697], ["N", 0.1667, 0.8333, 0.0697], ["N", 0.0, 0.0, 0.0697], ["N", 0.1667, 0.3333, 0.0697], ["N", 0.3333, 0.6667, 0.0697], ["N", 0.3333, 0.1667, 0.0697], ["N", 0.5, 0.5, 0.0697], ["N", 0.6667, 0.8333, 0.0697], ["N", 0.5, 0.0, 0.0697], ["N", 0.6667, 0.3333, 0.0697], ["N", 0.8333, 0.6667, 0.0697], ["N", 0.8333, 0.1667, 0.0697], ["Ga", 0.0, 0.5, 0.1118], ["Ga", 0.1667, 0.8333, 0.1118], ["Ga", 0.0, 0.0, 0.1118], ["Ga", 0.1667, 0.3333, 0.1118], ["Ga", 0.3333, 0.6667, 0.1118], ["Ga", 0.3333, 0.1667, 0.1118], ["Ga", 0.5, 0.5, 0.1118], ["Ga", 0.6667, 0.8333, 0.1118], ["Ga", 0.5, 0.0, 0.1118], ["Ga", 0.6667, 0.3333, 0.1118], ["Ga", 0.8333, 0.6667, 0.1118], ["Ga", 0.8333, 0.1667, 0.1118], ["N", 0.1667, 0.6667, 0.1256], ["N", 0.3333, 1.0, 0.1256], ["N", 0.1667, 0.1667, 0.1256], ["N", 0.3333, 0.5, 0.1256], ["N", 0.5, 0.8333, 0.1256], ["N", 0.5, 0.3333, 0.1256], ["N", 0.6667, 0.6667, 0.1256], ["N", 0.8333, 1.0, 0.1256], ["N", 0.6667, 0.1667, 0.1256], ["N", 0.8333, 0.5, 0.1256], ["N", 0.0, 0.8333, 0.1256], ["N", 1.0, 0.3333, 0.1256], ["Ga", 0.1667, 0.6667, 0.1677], ["Ga", 0.3333, 1.0, 0.1677], ["Ga", 0.1667, 0.1667, 0.1677], ["Ga", 0.3333, 0.5, 0.1677], ["Ga", 0.5, 0.8333, 0.1677], ["Ga", 0.5, 0.3333, 0.1677], ["Ga", 0.6667, 0.6667, 0.1677], ["Ga", 0.8333, 1.0, 0.1677], ["Ga", 0.6667, 0.1667, 0.1677], ["Ga", 0.8333, 0.5, 0.1677], ["Ga", 0.0, 0.8333, 0.1677], ["Ga", 1.0, 0.3333, 0.1677], ["N", 0.0, 0.5, 0.1815], ["N", 0.1667, 0.8333, 0.1815], ["N", 0.0, 0.0, 0.1815], ["N", 0.1667, 0.3333, 0.1815], ["N", 0.3333, 0.6667, 0.1815], ["N", 0.3333, 0.1667, 0.1815], ["N", 0.5, 0.5, 0.1815], ["N", 0.6667, 0.8333, 0.1815], ["N", 0.5, 0.0, 0.1815], ["N", 0.6667, 0.3333, 0.1815], ["N", 0.8333, 0.6667, 0.1815], ["N", 0.8333, 0.1667, 0.1815], ["Ga", 0.0, 0.5, 0.2237], ["Ga", 0.1667, 0.8333, 0.2237], ["Ga", 0.0, 0.0, 0.2237], ["Ga", 0.1667, 0.3333, 0.2237], ["Ga", 0.3333, 0.6667, 0.2237], ["Ga", 0.3333, 0.1667, 0.2237], ["Ga", 0.5, 0.5, 0.2237], ["Ga", 0.6667, 0.8333, 0.2237], ["Ga", 0.5, 0.0, 0.2237], ["Ga", 0.6667, 0.3333, 0.2237], ["Ga", 0.8333, 0.6667, 0.2237], ["Ga", 0.8333, 0.1667, 0.2237], ["N", 0.1667, 0.6667, 0.2374], ["N", 0.3333, 1.0, 0.2374], ["N", 0.1667, 0.1667, 0.2374], ["N", 0.3333, 0.5, 0.2374], ["N", 0.5, 0.8333, 0.2374], ["N", 0.5, 0.3333, 0.2374], ["N", 0.6667, 0.6667, 0.2374], ["N", 0.8333, 1.0, 0.2374], ["N", 0.6667, 0.1667, 0.2374], ["N", 0.8333, 0.5, 0.2374], ["N", 0.0, 0.8333, 0.2374], ["N", 1.0, 0.3333, 0.2374], ["H", 0.3333, 1.0, 0.2594], ["H", 0.1667, 0.1667, 0.2594], ["H", 0.3333, 0.5, 0.2594], ["H", 0.5, 0.8333, 0.2594], ["H", 0.6667, 0.6667, 0.2594], ["H", 0.6667, 0.1667, 0.2594], ["H", 0.8333, 0.5, 0.2594], ["H", 0.0, 0.8333, 0.2594], ["H", 1.0, 0.3333, 0.2594], ["P", 0.4238, 0.0481, 0.7257], ["Al", 0.3423, 0.7576, 0.8798], ["O", 0.9154, 0.8396, 0.9258], ["O", 0.9102, 0.1162, 0.8122], ["Al", 0.3461, 0.4945, 0.9483], ["P", 0.4532, 0.7341, 0.6604], ["O", 0.2023, 0.3953, 0.6913], ["O", 0.7781, 0.0959, 0.8564], ["O", 0.0853, 0.3398, 0.8564], ["Al", 0.4926, 0.0287, 0.8183], ["O", 0.1016, 0.4819, 0.9078], ["O", 0.3299, 0.6691, 0.6393], ["O", 0.0942, 0.6558, 0.8194], ["O", 0.3568, 0.3527, 0.7751], ["O", 0.2016, 0.1807, 0.7147], ["O", 0.6034, 0.5366, 0.6432], ["P", 0.9742, 0.4957, 0.8957], ["Al", 0.2528, 0.2016, 0.7513], ["P", 0.7648, 0.048, 0.8251], ["O", 0.9588, 0.121, 0.6907], ["O", 0.6949, 0.1175, 0.6654], ["N", 0.4461, 0.6238, 0.6822], ["O", 0.4166, 0.8355, 0.814], ["Al", 0.5339, 0.4542, 0.7867], ["Al", 0.2252, 0.4427, 0.8818], ["O", 0.7768, 0.344, 0.7653], ["Al", 0.4918, 0.7357, 0.794], ["P", 0.3682, 0.0178, 0.873], ["O", 0.1255, 0.0217, 0.773], ["O", 0.8021, 0.175, 0.9614], ["O", 0.5298, 0.8524, 0.8765], ["O", 0.8484, 0.8829, 0.6671], ["O", 0.7704, 0.8741, 0.8909], ["P", 0.7676, 0.8112, 0.92], ["P", 0.7617, 0.2748, 0.6601], ["O", 0.818, 0.6277, 0.9599], ["O", 0.2974, 0.7515, 0.9163], ["O", 0.4977, 0.3869, 0.826], ["N", 0.7468, 0.6158, 0.6993], ["O", 0.9084, 0.5614, 0.734], ["N", 0.3451, 0.0271, 0.6915], ["Al", 0.5654, 0.492, 0.7173], ["Al", 0.7868, 0.505, 0.7675], ["P", 0.3201, 0.5326, 0.7046], ["Al", 0.1092, 0.5072, 0.8372], ["O", 0.5532, 0.6187, 0.8029], ["O", 0.3814, 0.139, 0.7431], ["O", 0.3498, 0.8965, 0.7385], ["O", 0.4374, 0.0261, 0.6398], ["Al", 0.6623, 0.0162, 0.9435], ["O", 0.5967, 0.794, 0.6435], ["N", 0.1909, 0.8312, 0.6481], ["Al", 0.6322, 0.0483, 0.8785], ["Al", 0.9581, 0.8589, 0.7601], ["O", 0.4097, 0.5038, 0.7269], ["O", 0.5192, 0.3862, 0.9139], ["Al", 0.2483, 0.8211, 0.824], ["P", 0.9022, 0.6653, 0.7113], ["O", 0.9708, 0.0965, 0.6369], ["O", 0.6871, 0.9139, 0.712], ["O", 0.3267, 0.6213, 0.775], ["Al", 0.8205, 0.3318, 0.9452], ["O", 0.6666, 0.0812, 0.8079], ["O", 0.5816, 0.6246, 0.8622], ["O", 0.2646, 0.5987, 0.8603], ["N", 0.3156, 0.0065, 0.8081], ["N", 0.1534, 0.7936, 0.9558], ["Al", 0.2849, 0.1608, 0.6841], ["Al", 0.3533, 0.2438, 0.8999], ["O", 0.041, 0.0531, 0.9625], ["O", 0.3033, 0.1453, 0.9635], ["O", 0.063, 0.8926, 0.8202], ["O", 0.1388, 0.4102, 0.8065], ["Al", 0.951, 0.7055, 0.8171], ["N", 0.2682, 0.8606, 0.8633], ["O", 0.7866, 0.0847, 0.7521], ["Al", 0.0769, 0.2449, 0.8247], ["N", 0.4916, 0.9618, 0.9593], ["O", 0.9586, 0.3338, 0.7224], ["N", 0.5884, 0.1119, 0.7212], ["O", 0.3194, 0.1301, 0.8686], ["O", 0.7069, 0.4977, 0.8007], ["O", 0.0023, 0.6341, 0.9109], ["O", 0.6653, 0.6474, 0.9185], ["Al", 0.6507, 0.5667, 0.8308], ["O", 0.3626, 0.2383, 0.6457], ["O", 0.8235, 0.6716, 0.842], ["P", 0.1844, 0.1711, 0.9517], ["Al", 0.4973, 0.5165, 0.8923], ["P", 0.3467, 0.9306, 0.665], ["Al", 0.6505, 0.8048, 0.8623], ["Al", 0.6118, 0.0018, 0.6947], ["O", 0.7146, 0.8771, 0.9434], ["O", 0.3762, 0.0304, 0.9072], ["O", 0.9752, 0.8133, 0.7244], ["N", 0.3375, 0.3652, 0.8747], ["O", 0.8385, 0.3799, 0.9085], ["N", 0.2387, 0.6047, 0.7197], ["N", 0.442, 0.8619, 0.6767], ["P", 0.1818, 0.0281, 0.8067], ["Al", 0.3376, 0.9053, 0.9367], ["O", 0.1349, 0.2846, 0.7526], ["N", 0.2076, 0.3213, 0.9608], ["N", 0.557, 0.8313, 0.7594], ["O", 0.4806, 0.3433, 0.6936], ["O", 0.6795, 0.3562, 0.959], ["P", 0.0346, 0.6853, 0.6563], ["Al", 0.0357, 0.516, 0.7141], ["O", 0.2841, 0.6029, 0.9629], ["O", 0.1957, 0.1607, 0.9191], ["O", 0.8117, 0.8794, 0.7558], ["O", 0.975, 0.4999, 0.8635], ["Al", 0.37, 0.7466, 0.745], ["Al", 0.7574, 0.6942, 0.6638], ["Al", 0.1588, 0.6228, 0.94], ["O", 0.6969, 0.8843, 0.8271], ["O", 0.9215, 0.7061, 0.7792], ["Al", 0.9765, 0.7315, 0.9392], ["O", 0.9873, 0.4789, 0.9595], ["N", 0.1919, 0.1669, 0.8204], ["O", 0.1143, 0.0385, 0.6673], ["O", 0.5064, 0.511, 0.9631], ["Al", 0.6397, 0.4924, 0.9433], ["O", 0.6238, 0.4847, 0.7516], ["O", 0.6484, 0.3065, 0.6435], ["Al", 0.2423, 0.4323, 0.7746], ["Al", 0.346, 0.274, 0.8429], ["P", 0.9731, 0.0325, 0.6674], ["O", 0.0456, 0.5635, 0.6425], ["Al", 0.5333, 0.3656, 0.6584], ["O", 0.3678, 0.5389, 0.9119], ["Al", 0.7754, 0.2318, 0.7404], ["P", 0.708, 0.9263, 0.7456], ["N", 0.019, 0.6567, 0.6903], ["N", 0.9023, 0.6909, 0.6434], ["Al", 0.0775, 0.2577, 0.7156], ["N", 0.5171, 0.0865, 0.8571], ["O", 0.8645, 0.299, 0.6351], ["O", 0.8134, 0.3725, 0.6844], ["O", 0.6833, 0.102, 0.9123]]}, "structure_after_r2scan": {"lattice_angstrom": [[9.567, 5.524, 0.0], [-9.567, 5.524, 0.0], [0.0, 0.0, 46.45]], "sites_fractional": [["Ga", 0.002, 0.502, 0.6049], ["Ga", 0.1745, 0.8423, 0.6058], ["Ga", 0.9963, 0.0096, 0.6038], ["Ga", 0.1739, 0.3377, 0.599], ["Ga", 0.3299, 0.6703, 0.6005], ["Ga", 0.338, 0.1746, 0.607], ["Ga", 0.52, 0.5123, 0.6055], ["Ga", 0.6571, 0.8348, 0.6045], ["Ga", 0.4934, 0.0047, 0.6032], ["Ga", 0.6709, 0.3332, 0.6024], ["Ga", 0.8479, 0.6738, 0.6047], ["Ga", 0.8407, 0.1734, 0.6053], ["N", 0.1649, 0.6717, 0.5888], ["N", 0.3304, 0.009, 0.5893], ["N", 0.171, 0.1702, 0.5905], ["N", 0.3448, 0.5048, 0.5912], ["N", 0.4968, 0.8396, 0.5893], ["N", 0.505, 0.339, 0.5908], ["N", 0.6788, 0.6789, 0.5907], ["N", 0.8243, 0.0005, 0.5902], ["N", 0.6669, 0.1646, 0.5902], ["N", 0.836, 0.5009, 0.5901], ["N", 0.0085, 0.8473, 0.5909], ["N", 0.009, 0.3393, 0.5897], ["Ga", 0.1655, 0.6678, 0.5479], ["Ga", 0.3318, 0.0006, 0.5481], ["Ga", 0.1679, 0.1655, 0.5481], ["Ga", 0.3363, 0.5012, 0.5479], ["Ga", 0.5006, 0.8354, 0.5477], ["Ga", 0.5, 0.3335, 0.5487], ["Ga", 0.6691, 0.6688, 0.5487], ["Ga", 0.8313, 0.9997, 0.5484], ["Ga", 0.6663, 0.1657, 0.5483], ["Ga", 0.8338, 0.5004, 0.5483], ["Ga", 0.0019, 0.8354, 0.5489], ["Ga", 0.0, 0.3344, 0.5477], ["N", 0.0, 0.5, 0.5344], ["N", 0.1667, 0.8333, 0.5344], ["N", 0.0, 0.0, 0.5344], ["N", 0.1667, 0.3333, 0.5344], ["N", 0.3333, 0.6667, 0.5344], ["N", 0.3333, 0.1667, 0.5344], ["N", 0.5, 0.5, 0.5344], ["N", 0.6667, 0.8333, 0.5344], ["N", 0.5, 0.0, 0.5344], ["N", 0.6667, 0.3333, 0.5344], ["N", 0.8333, 0.6667, 0.5344], ["N", 0.8333, 0.1667, 0.5344], ["Ga", 0.0, 0.5, 0.4922], ["Ga", 0.1667, 0.8333, 0.4922], ["Ga", 0.0, 0.0, 0.4922], ["Ga", 0.1667, 0.3333, 0.4922], ["Ga", 0.3333, 0.6667, 0.4922], ["Ga", 0.3333, 0.1667, 0.4922], ["Ga", 0.5, 0.5, 0.4922], ["Ga", 0.6667, 0.8333, 0.4922], ["Ga", 0.5, 0.0, 0.4922], ["Ga", 0.6667, 0.3333, 0.4922], ["Ga", 0.8333, 0.6667, 0.4922], ["Ga", 0.8333, 0.1667, 0.4922], ["N", 0.1667, 0.6667, 0.4784], ["N", 0.3333, 1.0, 0.4784], ["N", 0.1667, 0.1667, 0.4784], ["N", 0.3333, 0.5, 0.4784], ["N", 0.5, 0.8333, 0.4784], ["N", 0.5, 0.3333, 0.4784], ["N", 0.6667, 0.6667, 0.4784], ["N", 0.8333, 1.0, 0.4784], ["N", 0.6667, 0.1667, 0.4784], ["N", 0.8333, 0.5, 0.4784], ["N", 0.0, 0.8333, 0.4784], ["N", 1.0, 0.3333, 0.4784], ["Ga", 0.1667, 0.6667, 0.4363], ["Ga", 0.3333, 1.0, 0.4363], ["Ga", 0.1667, 0.1667, 0.4363], ["Ga", 0.3333, 0.5, 0.4363], ["Ga", 0.5, 0.8333, 0.4363], ["Ga", 0.5, 0.3333, 0.4363], ["Ga", 0.6667, 0.6667, 0.4363], ["Ga", 0.8333, 1.0, 0.4363], ["Ga", 0.6667, 0.1667, 0.4363], ["Ga", 0.8333, 0.5, 0.4363], ["Ga", 0.0, 0.8333, 0.4363], ["Ga", 1.0, 0.3333, 0.4363], ["N", 0.0, 0.5, 0.4225], ["N", 0.1667, 0.8333, 0.4225], ["N", 0.0, 0.0, 0.4225], ["N", 0.1667, 0.3333, 0.4225], ["N", 0.3333, 0.6667, 0.4225], ["N", 0.3333, 0.1667, 0.4225], ["N", 0.5, 0.5, 0.4225], ["N", 0.6667, 0.8333, 0.4225], ["N", 0.5, 0.0, 0.4225], ["N", 0.6667, 0.3333, 0.4225], ["N", 0.8333, 0.6667, 0.4225], ["N", 0.8333, 0.1667, 0.4225], ["Ga", 0.0, 0.5, 0.3804], ["Ga", 0.1667, 0.8333, 0.3804], ["Ga", 0.0, 0.0, 0.3804], ["Ga", 0.1667, 0.3333, 0.3804], ["Ga", 0.3333, 0.6667, 0.3804], ["Ga", 0.3333, 0.1667, 0.3804], ["Ga", 0.5, 0.5, 0.3804], ["Ga", 0.6667, 0.8333, 0.3804], ["Ga", 0.5, 0.0, 0.3804], ["Ga", 0.6667, 0.3333, 0.3804], ["Ga", 0.8333, 0.6667, 0.3804], ["Ga", 0.8333, 0.1667, 0.3804], ["N", 0.1667, 0.6667, 0.3666], ["N", 0.3333, 1.0, 0.3666], ["N", 0.1667, 0.1667, 0.3666], ["N", 0.3333, 0.5, 0.3666], ["N", 0.5, 0.8333, 0.3666], ["N", 0.5, 0.3333, 0.3666], ["N", 0.6667, 0.6667, 0.3666], ["N", 0.8333, 1.0, 0.3666], ["N", 0.6667, 0.1667, 0.3666], ["N", 0.8333, 0.5, 0.3666], ["N", 0.0, 0.8333, 0.3666], ["N", 1.0, 0.3333, 0.3666], ["H", 0.3333, 1.0, 0.3446], ["H", 0.1667, 0.1667, 0.3446], ["H", 0.3333, 0.5, 0.3446], ["H", 0.5, 0.8333, 0.3446], ["H", 0.6667, 0.6667, 0.3446], ["H", 0.6667, 0.1667, 0.3446], ["H", 0.8333, 0.5, 0.3446], ["H", 0.0, 0.8333, 0.3446], ["H", 1.0, 0.3333, 0.3446], ["Ga", 0.9983, 0.4946, 0.9994], ["Ga", 0.1642, 0.8266, 0.9959], ["Ga", 0.0028, 0.001, 0.0011], ["Ga", 0.1671, 0.3278, 0.0001], ["Ga", 0.3259, 0.6591, 0.0004], ["Ga", 0.3297, 0.1594, 0.0029], ["Ga", 0.496, 0.4955, 0.0025], ["Ga", 0.6638, 0.8282, 0.0044], ["Ga", 0.4941, 0.9927, 0.9973], ["Ga", 0.663, 0.3294, 0.9995], ["Ga", 0.8319, 0.6581, 0.9992], ["Ga", 0.8291, 0.1663, 0.0001], ["N", 0.162, 0.6623, 0.0137], ["N", 0.3285, 0.9906, 0.0135], ["N", 0.1653, 0.1634, 0.0164], ["N", 0.3313, 0.4964, 0.0151], ["N", 0.4961, 0.8247, 0.0139], ["N", 0.4985, 0.3293, 0.0141], ["N", 0.6682, 0.6636, 0.0138], ["N", 0.831, 0.9978, 0.0127], ["N", 0.6603, 0.1621, 0.0137], ["N", 0.8315, 0.4941, 0.0141], ["N", 0.9972, 0.8291, 0.012], ["N", 0.9994, 0.3283, 0.0134], ["Ga", 0.1656, 0.6666, 0.0554], ["Ga", 0.3324, 0.9974, 0.0552], ["Ga", 0.1669, 0.1671, 0.057], ["Ga", 0.3324, 0.4996, 0.0563], ["Ga", 0.4982, 0.8325, 0.056], ["Ga", 0.5003, 0.3323, 0.0561], ["Ga", 0.6676, 0.6659, 0.0564], ["Ga", 0.8342, 0.0011, 0.056], ["Ga", 0.6649, 0.166, 0.0554], ["Ga", 0.8334, 0.4989, 0.0557], ["Ga", 0.0008, 0.8326, 0.0548], ["Ga", 0.0005, 0.3333, 0.0555], ["N", 0.0, 0.5, 0.0697], ["N", 0.1667, 0.8333, 0.0697], ["N", 0.0, 0.0, 0.0697], ["N", 0.1667, 0.3333, 0.0697], ["N", 0.3333, 0.6667, 0.0697], ["N", 0.3333, 0.1667, 0.0697], ["N", 0.5, 0.5, 0.0697], ["N", 0.6667, 0.8333, 0.0697], ["N", 0.5, 0.0, 0.0697], ["N", 0.6667, 0.3333, 0.0697], ["N", 0.8333, 0.6667, 0.0697], ["N", 0.8333, 0.1667, 0.0697], ["Ga", 0.0, 0.5, 0.1118], ["Ga", 0.1667, 0.8333, 0.1118], ["Ga", 0.0, 0.0, 0.1118], ["Ga", 0.1667, 0.3333, 0.1118], ["Ga", 0.3333, 0.6667, 0.1118], ["Ga", 0.3333, 0.1667, 0.1118], ["Ga", 0.5, 0.5, 0.1118], ["Ga", 0.6667, 0.8333, 0.1118], ["Ga", 0.5, 0.0, 0.1118], ["Ga", 0.6667, 0.3333, 0.1118], ["Ga", 0.8333, 0.6667, 0.1118], ["Ga", 0.8333, 0.1667, 0.1118], ["N", 0.1667, 0.6667, 0.1256], ["N", 0.3333, 1.0, 0.1256], ["N", 0.1667, 0.1667, 0.1256], ["N", 0.3333, 0.5, 0.1256], ["N", 0.5, 0.8333, 0.1256], ["N", 0.5, 0.3333, 0.1256], ["N", 0.6667, 0.6667, 0.1256], ["N", 0.8333, 1.0, 0.1256], ["N", 0.6667, 0.1667, 0.1256], ["N", 0.8333, 0.5, 0.1256], ["N", 0.0, 0.8333, 0.1256], ["N", 1.0, 0.3333, 0.1256], ["Ga", 0.1667, 0.6667, 0.1677], ["Ga", 0.3333, 1.0, 0.1677], ["Ga", 0.1667, 0.1667, 0.1677], ["Ga", 0.3333, 0.5, 0.1677], ["Ga", 0.5, 0.8333, 0.1677], ["Ga", 0.5, 0.3333, 0.1677], ["Ga", 0.6667, 0.6667, 0.1677], ["Ga", 0.8333, 1.0, 0.1677], ["Ga", 0.6667, 0.1667, 0.1677], ["Ga", 0.8333, 0.5, 0.1677], ["Ga", 0.0, 0.8333, 0.1677], ["Ga", 1.0, 0.3333, 0.1677], ["N", 0.0, 0.5, 0.1815], ["N", 0.1667, 0.8333, 0.1815], ["N", 0.0, 0.0, 0.1815], ["N", 0.1667, 0.3333, 0.1815], ["N", 0.3333, 0.6667, 0.1815], ["N", 0.3333, 0.1667, 0.1815], ["N", 0.5, 0.5, 0.1815], ["N", 0.6667, 0.8333, 0.1815], ["N", 0.5, 0.0, 0.1815], ["N", 0.6667, 0.3333, 0.1815], ["N", 0.8333, 0.6667, 0.1815], ["N", 0.8333, 0.1667, 0.1815], ["Ga", 0.0, 0.5, 0.2237], ["Ga", 0.1667, 0.8333, 0.2237], ["Ga", 0.0, 0.0, 0.2237], ["Ga", 0.1667, 0.3333, 0.2237], ["Ga", 0.3333, 0.6667, 0.2237], ["Ga", 0.3333, 0.1667, 0.2237], ["Ga", 0.5, 0.5, 0.2237], ["Ga", 0.6667, 0.8333, 0.2237], ["Ga", 0.5, 0.0, 0.2237], ["Ga", 0.6667, 0.3333, 0.2237], ["Ga", 0.8333, 0.6667, 0.2237], ["Ga", 0.8333, 0.1667, 0.2237], ["N", 0.1667, 0.6667, 0.2374], ["N", 0.3333, 1.0, 0.2374], ["N", 0.1667, 0.1667, 0.2374], ["N", 0.3333, 0.5, 0.2374], ["N", 0.5, 0.8333, 0.2374], ["N", 0.5, 0.3333, 0.2374], ["N", 0.6667, 0.6667, 0.2374], ["N", 0.8333, 1.0, 0.2374], ["N", 0.6667, 0.1667, 0.2374], ["N", 0.8333, 0.5, 0.2374], ["N", 0.0, 0.8333, 0.2374], ["N", 1.0, 0.3333, 0.2374], ["H", 0.3333, 1.0, 0.2594], ["H", 0.1667, 0.1667, 0.2594], ["H", 0.3333, 0.5, 0.2594], ["H", 0.5, 0.8333, 0.2594], ["H", 0.6667, 0.6667, 0.2594], ["H", 0.6667, 0.1667, 0.2594], ["H", 0.8333, 0.5, 0.2594], ["H", 0.0, 0.8333, 0.2594], ["H", 1.0, 0.3333, 0.2594], ["P", 0.4186, 0.0434, 0.7259], ["Al", 0.3347, 0.7499, 0.8786], ["O", 0.9128, 0.8355, 0.924], ["O", 0.9, 0.1068, 0.811], ["Al", 0.3414, 0.4901, 0.9474], ["P", 0.4486, 0.7311, 0.6604], ["O", 0.1992, 0.3913, 0.6907], ["O", 0.7696, 0.0854, 0.8552], ["O", 0.0736, 0.3304, 0.8558], ["Al", 0.4828, 0.0197, 0.8176], ["O", 0.0938, 0.4723, 0.9077], ["O", 0.3257, 0.6673, 0.6392], ["O", 0.0837, 0.6475, 0.8193], ["O", 0.3501, 0.3457, 0.7748], ["O", 0.1947, 0.1749, 0.7145], ["O", 0.6001, 0.5335, 0.6432], ["P", 0.9682, 0.4886, 0.8955], ["Al", 0.2447, 0.1946, 0.7513], ["P", 0.7545, 0.0396, 0.8237], ["O", 0.9544, 0.1182, 0.6901], ["O", 0.6889, 0.1114, 0.6653], ["N", 0.4418, 0.6195, 0.6817], ["O", 0.4055, 0.8272, 0.8136], ["Al", 0.5269, 0.4455, 0.7865], ["Al", 0.2153, 0.4326, 0.8807], ["O", 0.7793, 0.3405, 0.7657], ["Al", 0.4874, 0.7306, 0.7938], ["P", 0.3619, 0.011, 0.8725], ["O", 0.1169, 0.0139, 0.7726], ["O", 0.7973, 0.1716, 0.961], ["O", 0.5224, 0.8432, 0.8755], ["O", 0.8457, 0.8815, 0.6656], ["O", 0.7645, 0.8671, 0.8893], ["P", 0.7644, 0.8067, 0.9185], ["P", 0.7547, 0.269, 0.6603], ["O", 0.8164, 0.6269, 0.9594], ["O", 0.2928, 0.7453, 0.9156], ["O", 0.4897, 0.3785, 0.8257], ["N", 0.7413, 0.6106, 0.6994], ["O", 0.9026, 0.5556, 0.7338], ["N", 0.3406, 0.0235, 0.6914], ["Al", 0.5594, 0.4845, 0.7175], ["Al", 0.7808, 0.4973, 0.7674], ["P", 0.3165, 0.5285, 0.7043], ["Al", 0.0995, 0.4994, 0.8363], ["O", 0.5469, 0.6111, 0.8024], ["O", 0.3744, 0.1335, 0.7429], ["O", 0.3445, 0.8915, 0.7382], ["O", 0.4322, 0.0223, 0.6397], ["Al", 0.6601, 0.011, 0.9424], ["O", 0.5917, 0.7916, 0.6433], ["N", 0.1867, 0.8272, 0.6481], ["Al", 0.6245, 0.0388, 0.8773], ["Al", 0.9504, 0.8522, 0.7597], ["O", 0.4057, 0.4989, 0.7264], ["O", 0.5117, 0.381, 0.9135], ["Al", 0.2364, 0.8157, 0.8234], ["P", 0.897, 0.6599, 0.7114], ["O", 0.9707, 0.0985, 0.6365], ["O", 0.6815, 0.9084, 0.7115], ["O", 0.3218, 0.6143, 0.7748], ["Al", 0.8156, 0.3291, 0.945], ["O", 0.6571, 0.0747, 0.8069], ["O", 0.5724, 0.6159, 0.8615], ["O", 0.2543, 0.5893, 0.8599], ["N", 0.3101, 0.0029, 0.8075], ["N", 0.1511, 0.7909, 0.9553], ["Al", 0.2814, 0.1579, 0.6844], ["Al", 0.3468, 0.237, 0.899], ["O", 0.0382, 0.0485, 0.9625], ["O", 0.2996, 0.1405, 0.9637], ["O", 0.0594, 0.8821, 0.8196], ["O", 0.1295, 0.4025, 0.806], ["Al", 0.9392, 0.6956, 0.8166], ["N", 0.2598, 0.8539, 0.8631], ["O", 0.7831, 0.0794, 0.7514], ["Al", 0.066, 0.2359, 0.824], ["N", 0.4893, 0.9551, 0.9588], ["O", 0.9552, 0.3301, 0.7217], ["N", 0.5834, 0.1082, 0.7214], ["O", 0.3135, 0.1229, 0.8681], ["O", 0.7022, 0.4907, 0.8008], ["O", 0.0009, 0.6282, 0.9112], ["O", 0.6617, 0.6432, 0.9178], ["Al", 0.6435, 0.5598, 0.8303], ["O", 0.3589, 0.2371, 0.6452], ["O", 0.8151, 0.669, 0.8418], ["P", 0.1815, 0.1662, 0.9516], ["Al", 0.4872, 0.5078, 0.8911], ["P", 0.3424, 0.9273, 0.6651], ["Al", 0.6429, 0.7959, 0.8609], ["Al", 0.6068, 0.9981, 0.6951], ["O", 0.7146, 0.8741, 0.9423], ["O", 0.3724, 0.0241, 0.9068], ["O", 0.9702, 0.8082, 0.724], ["N", 0.328, 0.3563, 0.8741], ["O", 0.8309, 0.3758, 0.9085], ["N", 0.2359, 0.6015, 0.7193], ["N", 0.4373, 0.8584, 0.6767], ["P", 0.1741, 0.0207, 0.8061], ["Al", 0.3353, 0.8994, 0.9358], ["O", 0.1288, 0.28, 0.7524], ["N", 0.2048, 0.3168, 0.9606], ["N", 0.5511, 0.8267, 0.7592], ["O", 0.474, 0.3364, 0.6935], ["O", 0.6758, 0.3553, 0.9589], ["P", 0.0308, 0.6814, 0.6565], ["Al", 0.0336, 0.5132, 0.7147], ["O", 0.2777, 0.5967, 0.9626], ["O", 0.1919, 0.1539, 0.9192], ["O", 0.8048, 0.8724, 0.7553], ["O", 0.9671, 0.4939, 0.8635], ["Al", 0.3643, 0.7414, 0.7453], ["Al", 0.754, 0.6915, 0.6643], ["Al", 0.1535, 0.6174, 0.9389], ["O", 0.6842, 0.8749, 0.8254], ["O", 0.9128, 0.6991, 0.7786], ["Al", 0.9749, 0.7303, 0.9383], ["O", 0.9827, 0.4745, 0.9594], ["N", 0.1807, 0.1575, 0.8201], ["O", 0.1114, 0.0368, 0.6667], ["O", 0.5028, 0.5093, 0.9627], ["Al", 0.6348, 0.4904, 0.9422], ["O", 0.6173, 0.474, 0.7515], ["O", 0.6423, 0.3021, 0.6433], ["Al", 0.2365, 0.4262, 0.7747], ["Al", 0.3365, 0.2647, 0.842], ["P", 0.9705, 0.0314, 0.6668], ["O", 0.0419, 0.5604, 0.6424], ["Al", 0.529, 0.3628, 0.6585], ["O", 0.3606, 0.5322, 0.9112], ["Al", 0.7736, 0.2281, 0.7405], ["P", 0.702, 0.9205, 0.7452], ["N", 0.0127, 0.6496, 0.6903], ["N", 0.8978, 0.6866, 0.6437], ["Al", 0.0737, 0.2546, 0.7153], ["N", 0.5098, 0.0784, 0.8565], ["O", 0.8592, 0.2956, 0.6354], ["O", 0.8029, 0.3648, 0.6848], ["O", 0.679, 0.0932, 0.911]]}, "definitions": "The barrier for holes is the channel's valence edge less the insulator's, and that for electrons is the insulator's conduction edge less the channel's. By our own rule, the glass's valence edge passes over one filled level for every 20 anions, which in oxides usually puts it 0.2 to 0.7 eV under the highest, and with nitrogen can put it further. Its conduction edge passes over up to as many empty levels that are spread over fewer than ten atoms.", "run_times": ["r²SCAN and HSE06 on the channel's crystal (4 atoms): 11 s on 16 vCPUs (Intel Xeon).", "melt, quench and vibrations of the glass with PET-MAD, 6 runs (124 atoms): 2,501 to 3,878 s each on 4 vCPUs (AMD EPYC).", "r²SCAN relaxation of the glass in the DFT code, with no result: 490 s on 16 vCPUs (AMD EPYC).", "r²SCAN relaxation of the glass in the DFT code, 5 runs (124 atoms): 137 to 639 s each on 16 vCPUs (AMD EPYC, Intel Xeon).", "levels of the glass in the DFT code, once with HSE06 and twice with dielectric-dependent PBE0, 5 runs (124 atoms): 275 to 409 s each on 16 vCPUs (AMD EPYC, Intel Xeon).", "melt and quench of the insulator on the channel with PET-MAD, 10 runs (308 atoms): 1,383 to 1,779 s each on 16 vCPUs (AMD EPYC, Intel Xeon).", "r²SCAN relaxation of the stack in the DFT code, 10 runs (398 atoms): 393 to 882 s each on 16 vCPUs (AMD EPYC, Intel Xeon)."]}